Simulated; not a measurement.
{"formula": "Ca2Nb2O7", "space_group": "Cmc2_1", "property": "Seebeck coefficient against doping and temperature", "of": {"carriers": "holes"}, "method": {"name": "Boltzmann equation at a constant relaxation time, on HSE06's bands with spin–orbit coupling, as our own script fitted them to its levels and r²SCAN's", "program": "The DFT code and BoltzTraP2 26.3.1", "known_error": "In our only tests with gaps over 1 eV in r²SCAN, on three oxides and TiCoSb, whose gaps reach 2.2 eV, it fell short of all 14 measured coefficients, typically by a third. Our checks add no k-points between the lines that a note describes, so a value can occasionally be off by several times what they show, above all where many bands cross near an edge, as in a supercell."}, "notes": ["Each mass is that of one parabolic band with as many holes and the same conductivity or Seebeck coefficient.", "While one sign of carrier conducts, the coefficient depends on how the relaxation time changes with energy, and not on its length. The second set of values has scattering in proportion to the density of states, which in doped crystals missed measurements by more, nearly always falling short, and sometimes had the wrong sign.", "Doping only moves the Fermi level in the static crystal's bands, which is crude at 10²¹ per cm³. Phonon drag and polarons are left out, and whether the crystal can be so doped or so heated isn't calculated.", "The remaining notes are on the crystal's structure and ground state.", "In a wide-gap oxide of Ti, V, Nb, Ta, Mo or W, the gap in r²SCAN is typically 0 to 15% below the measured edge of absorption, by our tests."], "caution": "Some of these results are doubtful; see the notes after them.", "values": {"net_doping_per_cm3": [1e+18, 1e+19, 1e+20, 1e+21], "seebeck_coefficient_microvolt_per_K": {"300 K": [677, 479, 283, 93], "600 K": [743, 545, 347, 154], "900 K": [792, 593, 396, 203]}, "seebeck_coefficient_with_scattering_by_density_of_states_microvolt_per_K": {"300 K": [635, 438, 247, 75], "600 K": [708, 509, 312, 115], "900 K": [747, 548, 350, 153]}, "seebeck_coefficient_by_axis_microvolt_per_K": {"a": {"300 K": [678, 480, 284, 95], "600 K": [741, 543, 345, 150], "900 K": [784, 586, 388, 193]}, "b": {"300 K": [null, null, null, null], "600 K": [null, null, null, null], "900 K": [null, null, null, null]}, "c": {"300 K": [674, 476, 281, 82], "600 K": [738, 540, 342, 150], "900 K": [797, 599, 401, 212]}}, "conductivity_over_relaxation_time_1e18_per_ohm_m_s": {"300 K": [0.011, 0.1, 1.0, 9.3], "600 K": [0.0084, 0.084, 0.83, 7.4], "900 K": [0.0064, 0.064, 0.63, 5.7]}, "conductivity_over_relaxation_time_by_axis_1e18_per_ohm_m_s": {"a": {"300 K": [0.025, 0.25, 2.5, 22], "600 K": [0.02, 0.2, 2.0, 18], "900 K": [0.015, 0.15, 1.5, 13]}, "b": {"300 K": [null, null, null, null], "600 K": [null, null, null, null], "900 K": [null, null, null, null]}, "c": {"300 K": [0.006, 0.06, 0.59, 5.3], "600 K": [0.0046, 0.046, 0.45, 3.9], "900 K": [0.0035, 0.035, 0.35, 3.1]}}, "fermi_level_below_the_valence_band_top_eV": {"300 K": [-0.14, -0.08, -0.02, 0.07], "600 K": [-0.34, -0.22, -0.1, 0.04], "900 K": [-0.56, -0.38, -0.2, -0.01]}, "conductivity_mass_in_electron_masses": {"300 K": [2.7, 2.7, 2.7, 3.0], "600 K": [3.4, 3.4, 3.4, 3.8], "900 K": [4.4, 4.4, 4.5, 4.9]}, "seebeck_mass_in_electron_masses": {"300 K": [4.1, 4.1, 4.1, 3.3], "600 K": [3.5, 3.5, 3.4, 3.2], "900 K": [3.4, 3.4, 3.3, 3.3]}, "highest_power_factor_over_relaxation_time_1e10_W_per_m_K2_s": {"300 K": 11, "600 K": 18, "900 K": 23}, "doping_at_that_power_factor_per_cm3": {"300 K": 4e+20, "600 K": 7e+20, "900 K": 1e+21}, "seebeck_coefficient_at_that_power_factor_microvolt_per_K": {"300 K": 172, "600 K": 182, "900 K": 203}, "gap_of_these_bands_eV": 4.47}, "structure": {"cell": {"a": 3.879, "b": 26.363, "c": 5.594}, "sites": [["Ca", "4a", 0, 0.0505, 0], ["Ca", "4a", 0, 0.2127, 0.4448], ["Nb", "4a", 0, 0.3388, 0.4875], ["Nb", "4a", 0, 0.4415, 0.0109], ["O", "4a", 0, 0.0452, 0.5534], ["O", "4a", 0, 0.1485, 0.0271], ["O", "4a", 0, 0.2829, 0.6988], ["O", "4a", 0, 0.3007, 0.2139], ["O", "4a", 0, 0.3839, 0.8358], ["O", "4a", 0, 0.4111, 0.339], ["O", "4a", 0, 0.4858, 0.735]], "relaxed_in": "r²SCAN", "starting_structure": "a guess, made by putting other elements into another crystal's structure, and relaxing or resizing it with learned potentials"}, "ground_state": {"method": "r²SCAN", "program": "dft", "energy_above_hull_meV_per_atom": 22, "magnetic_order": "none"}, "notes_on_the_results": {"notes": ["The bands are r²SCAN's, corrected by a fit to HSE06's own levels at 36 k-points. Near the edges the fit misses a point that is left out of it by about 6 meV, on average.", "The bands have a gap of 4.47 eV, against a gap of 3.45 eV in r²SCAN with spin–orbit coupling.", "The sums count the calculated bands' states within 1.2 eV of the band edges, with BoltzTraP2's limit on the Fermi function's argument (fd._FD_XMAX) set to 60. For the second set, our script finds the mean squared velocity at each energy in bins of 0.005 meV, on up to eight randomly shifted k-meshes.", "BoltzTraP2 interpolated the bands from 490 k-points that symmetry leaves distinct, and misses further points near the edges by about 1 meV. The crystal's lattice planes lie up to 13.2 Å apart, so each k-point near a band edge was put on a line of 16 across the zone, at right angles to those planes. As a check, the sums were repeated with lines of half as many, and with a Fourier series that is smoother from one line to the next, each time with other random shifts. That changes the given tables of Seebeck coefficients and conductivities by 3% or less, with a coefficient's size taken as at least 86 μV/K and at most 500. Any that it changes by over 5%, or doesn't give, is null, as is an axis's coefficient wherever its conductivity is. So is any mass or power factor that rests on one, or itself changes by over 10%, or whose best doping isn't settled. The values along an axis are null wherever it conducts under 2% as well as the best, since the fit's errors of a few meV can exceed the bands' own dispersion along it.", "The values without an axis are for grains of all orientations side by side. It can conduct under 5% as well along b as it does at best, so the coefficient there is of little use.", "The highest power factor is sought among the dopings of 10¹⁷ to 10²¹ per cm³ that give the coefficient the carriers' own sign, and leave the Fermi level within 0.5 eV of the gap. At 900 K it is still rising at one of those limits.", "The remaining notes are on the crystal's structure and ground state.", "The crystal lies 22 meV per atom above another structure of this formula, in space group Pna2_1."]}, "run_times": {"this_property": ["r²SCAN+SOC single point with band energies, 5 runs (22 atoms, 40 k-points): from 16 s (bands at 8 k-points) to 85 s (bands at 54 k-points) on 16 vCPUs, summing to 3.5 min.", "Gaussian-process model of a hybrid's correction to the bands, 3 runs: 1 to 2 s each on 4 vCPUs (Intel Xeon), summing to 4 s.", "HSE06+SOC single point with band energies, 3 runs (22 atoms, 15 k-points, light settings): from 96 s (bands at 9 k-points) to 2.3 min (bands at 12 k-points) on 32 vCPUs, summing to 5.8 min.", "r²SCAN+SOC single point with band energies, 5 runs (22 atoms, 40 k-points): from 1.8 min (bands at 76 k-points) to 3.5 min (bands at 77 k-points) on 16 vCPUs (Intel Xeon), summing to 15 min.", "BoltzTraP2, band interpolation and Boltzmann transport, 3 runs (22 atoms, 40 bands): from 42 s (274 irreducible k-points) to 62 s (490 irreducible k-points) on 4 vCPUs (Intel Xeon), summing to 2.8 min.", "Together these used 8.2 vCPU-hours."]}}